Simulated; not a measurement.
{"formula": "AgCuZnSiTe4", "space_group": "I-4", "property": "electronic permittivity and Born charges", "method": {"name": "HSE06 perturbation theory, with the ions held, on the structure from r²SCAN+rVV10", "program": "dft", "known_error": "In our tests of HSE06 on 19 crystals without moments, the electronic permittivity was typically 2% from the measured one, and at worst 35% too low."}, "notes": ["The structure's stability wasn't tested in HSE06.", "The remaining notes are on the crystal's structure and ground state.", "The ground state's two gaps alone don't show whether spin–orbit coupling has inverted the bands.", "r²SCAN+rVV10 puts Cu's and Ag's filled d levels too high, so such a compound's gap is typically 0.6 to 1.1 eV too narrow, and can close.", "With spin–orbit coupling a gap in r²SCAN+rVV10 is usually too narrow, unless the bands are inverted, so it needn't be nearer the real one than the gap without."], "caution": "Some of these results are doubtful; see the notes after them.", "structure": {"cell": {"a": 6.038, "c": 12.176}, "sites": [["Ag", "2a", 0, 0, 0], ["Cu", "2b", 0, 0, 0.5], ["Zn", "2c", 0, 0.5, 0.25], ["Si", "2d", 0, 0.5, 0.75], ["Te", "8g", 0.228, 0.2461, 0.6266]], "relaxed_in": "r²SCAN+rVV10", "starting_structure": "a calculated one from the Open Quantum Materials Database"}, "values": {"electronic_permittivity": null, "refractive_index": null, "principal_refractive_indices": null, "birefringence": null, "reflectance_below_the_gap": null, "electronic_polarisability_Å3_per_formula_unit": null, "electronic_permittivity_tensor": null, "born_charges_e": null}, "ground_state": {"method": "r²SCAN+rVV10", "program": "dft", "energy_above_hull_meV_per_atom": 28, "magnetic_order": "none"}, "notes_on_the_results": {"notes": ["The numbers that follow are only as calculated, and are too unsure to count as results. The response to a field didn't converge with the k-points of our usual mesh, and no finer one was run.", "Electronic permittivity ε∞, with the ions held: 8.17 in the plane of a and b and 8.49 along c, with a mean of 8.27. Well below the gap and above the vibrations, the mean gives a refractive index of 2.877, and the birefringence is 0.056, with the higher index for a field along c.", "Born charges in e, as means over directions: Ag +0.93, Cu +0.81, Zn +2.24 (principal values +1.58, +2.57 and +2.57), Si +2.23, Te −1.55 (principal values −2.29, −1.38 and −0.99).", "Where the gap without exact exchange is narrow or closed, as it is here, HSE06's electronic permittivity can be far off.", "Spin–orbit coupling may invert the bands, and these values, which leave it out, could then be far off."]}, "run_times": {"this_property": ["HSE06 single point (8 atoms, 36 k-points): 17 s on 16 vCPUs (AMD EPYC).", "HSE06 DFPT permittivity and Born charges with their ground state (8 atoms, 36 k-points): 15 min on 16 vCPUs (AMD EPYC).", "Together these used 4.2 vCPU-hours."]}}